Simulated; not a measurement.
{"formula": "Fe4Al3Si", "space_group": "P4/mmm", "property": "Bader charges", "method": {"name": "r²SCAN, with Bader's analysis of the density", "program": "our DFT code", "known_error": "In our tests on over 100 crystals, our DFT code's and VASP's mean charges of an element differed by 0.01 e in the median, and by about 0.3 e at most, in perchlorates, where our DFT code's match a calculation with all the electrons."}, "notes": ["Sites are numbered by element in the order of the structure's list, and are given only where an element's atoms differ by 0.05 e or more.", "A Bader charge is not an oxidation state: in a salt it's usually smaller, and in an alloy it also counts how the atoms share the space.", "Our own script averages the atoms' charges, and gives any maximum of the density on a bond between two like atoms of a non-metal or metalloid to those atoms.", "Electrons between the atoms, as in an electride, count as an atom's unless the density has a maximum there.", "The remaining notes are on the crystal's structure and ground state.", "r²SCAN puts the magnetic metals Cr, Fe and Co too low in energy beside many of their compounds, so one that has been made can seem unstable, most of all where that element is among its competing phases.", "r²SCAN can give a metal moments that are too large, or that the real one lacks, and can choose the wrong order."], "structure": {"cell": {"a": 2.743, "c": 12.611}, "sites": [["Fe", "2g", 0, 0, 0.1407], ["Fe", "2g", 0, 0, 0.3947], ["Al", "1c", 0.5, 0.5, 0], ["Al", "2h", 0.5, 0.5, 0.2784], ["Si", "1d", 0.5, 0.5, 0.5]], "relaxed_in": "r²SCAN", "starting_structure": "a calculated one from the Alexandria database"}, "values": {"mean_charges_e": {"Fe": -1.22, "Al": 1.48, "Si": 0.43}, "charges_of_unlike_sites_e": {"Fe1": -0.95, "Fe2": -1.49, "Al1": 0.94, "Al2": 1.76}, "mean_basin_volumes_Å3": {"Fe": 15.7, "Al": 7.4, "Si": 9.9}}, "ground_state": {"method": "r²SCAN", "program": "our DFT code", "energy_above_hull_meV_per_atom": 30, "magnetic_order": "antiferromagnetic"}, "run_times": {"this_property": ["Our DFT code, r²SCAN single point with Bader charges (16 atoms, 450 k-points, spin-polarised): 32 s on 16 vCPUs (AMD EPYC)."]}}